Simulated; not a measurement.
{"formula": "EuCrGeO5", "space_group": "Pbam", "property": "a calculation that gave no result", "of": {"calculation": "magnetocrystalline anisotropy", "settings": {"functional": "r2SCAN", "self-consistent": true}}, "method": {"name": "magnetocrystalline anisotropy, for the crystal as relaxed in r²SCAN+U (U = 1 eV on Cr)", "program": "dft"}, "notes": ["The remaining notes are on the crystal's structure and ground state.", "r²SCAN puts Eu's filled 4f levels too high, which narrows the gap of a compound of divalent Eu or closes it, and its volume can be 5% too small. It also binds trivalent Eu too weakly, by about 0.6 eV for each Eu atom beyond its usual error, in our test against measurement.", "Beside the open 4f shell of trivalent Ce, Eu or Yb, the gap in r²SCAN+U usually opens at the 4f levels, and was 4 to 8 times too narrow in our tests on five oxides.", "r²SCAN+U can choose the wrong magnetic order, or give one to a crystal that really has none."], "caution": "The crystal's structure or ground state is in some doubt; see the notes after the results.", "structure": {"cell": {"a": 7.465, "b": 8.489, "c": 5.753}, "sites": [["Eu", "4g", 0.1477, 0.3272, 0], ["Cr", "4e", 0, 0, 0.255], ["Ge", "4h", 0.1123, 0.6429, 0.5], ["O", "4f", 0, 0.5, 0.2914], ["O", "4g", 0.1591, 0.0552, 0], ["O", "4h", 0.1643, 0.0736, 0.5], ["O", "8i", 0.1031, 0.7843, 0.2594]], "relaxed_in": "r²SCAN+U (U = 1 eV on Cr)", "starting_structure": "a measured one from the Crystallography Open Database"}, "ground_state": {"method": "r²SCAN+U", "program": "dft", "energy_above_hull_meV_per_atom": 0, "magnetic_order": "antiferromagnetic"}, "notes_on_the_results": {"notes": ["The anisotropy is not settled, since the spins' response to spin–orbit coupling comes out unstable. An unstable response may be the method's fault, or the calculated collinear order may be no minimum.", "The remaining notes are on the crystal's structure and ground state.", "Its Eu has a moment of about 6 μB, which marks it as trivalent, or nearly so. The real trivalent ion has no moment in its ground state, since its orbital moment, which is left out here, cancels its spin. r²SCAN+U also puts its one empty majority-spin 4f level at or just above the Fermi level, which closes any real gap or makes it far too narrow."]}, "run_times": {"this_calculation": ["r²SCAN single point with force-theorem magnetic anisotropy, stopped by an error, 3 runs (64 atoms, 24 k-points, spin-polarised): 4.5 to 7.6 min each on 16 vCPUs (AMD EPYC), summing to 19 min."]}}